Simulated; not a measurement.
{"formula": "Sr2Ca3Ga5Si5", "space_group": "P-6m2", "property": "electric field gradients and quadrupole couplings", "method": {"name": "r²SCAN", "program": "dft", "known_error": "In our tests on 74 crystals, 83 quadrupole couplings of various elements lay typically 10% from the measured ones, and within 25% four times in five, though small ones can be far off."}, "notes": ["The gradients are for atoms at rest. Vzz is the tensor's principal value of largest size. A coupling is the size of eQVzz/h, for the isotope's tabulated quadrupole moment Q (Stone, IAEA, INDC(NDS)-0833, 2021). A site's number counts its element's sites in the structure's order."], "caution": "Some of these results are doubtful; see the notes after them.", "structure": {"cell": {"a": 4.138, "c": 22.685}, "sites": [["Sr", "2g", 0, 0, 0.2013], ["Ca", "1a", 0, 0, 0], ["Ca", "2g", 0, 0, 0.4036], ["Ga", "1d", "1/3", "2/3", 0.5], ["Ga", "2h", "1/3", "2/3", 0.3162], ["Ga", "2i", "2/3", "1/3", 0.0841], ["Si", "1f", "2/3", "1/3", 0.5], ["Si", "2h", "1/3", "2/3", 0.104], ["Si", "2i", "2/3", "1/3", 0.3002]], "relaxed_in": "r²SCAN", "starting_structure": "a calculated one, made by putting other elements into a structure from the Materials Project or the Crystallography Open Database and relaxing it with the learned potential PET-OMat"}, "values": {"sites": {"Sr": {"Vzz_1e21_V_per_m2": 0.9, "asymmetry": 0.0, "isotope": "87Sr", "quadrupole_coupling_size_MHz": 6.61, "highest_NQR_line_MHz": 1.1}, "Ca1": {"Vzz_1e21_V_per_m2": 1.21, "asymmetry": 0.0, "isotope": "43Ca", "quadrupole_coupling_size_MHz": 1.19, "highest_NQR_line_MHz": 0.255}, "Ca2": {"Vzz_1e21_V_per_m2": 1.0, "asymmetry": 0.0, "isotope": "43Ca", "quadrupole_coupling_size_MHz": 0.987, "highest_NQR_line_MHz": 0.211}, "Ga1": {"Vzz_1e21_V_per_m2": 3.58, "asymmetry": 0.0, "Vzz_axis": "along c", "isotope": "69Ga", "quadrupole_coupling_size_MHz": 14.8, "highest_NQR_line_MHz": 7.4}, "Ga2": {"Vzz_1e21_V_per_m2": 2.12, "asymmetry": 0.0, "Vzz_axis": "along c", "isotope": "69Ga", "quadrupole_coupling_size_MHz": 8.78, "highest_NQR_line_MHz": 4.39}, "Ga3": {"Vzz_1e21_V_per_m2": 3.41, "asymmetry": 0.0, "Vzz_axis": "along c", "isotope": "69Ga", "quadrupole_coupling_size_MHz": 14.1, "highest_NQR_line_MHz": 7.06}, "Si1": {"Vzz_1e21_V_per_m2": -1.61, "asymmetry": 0.0}, "Si2": {"Vzz_1e21_V_per_m2": -1.27, "asymmetry": 0.0}, "Si3": {"Vzz_1e21_V_per_m2": -1.02, "asymmetry": 0.0}}}, "ground_state": {"method": "r²SCAN", "program": "dft", "energy_above_hull_meV_per_atom": 2, "magnetic_order": "none"}, "notes_on_the_results": {"notes": ["At Ga1, a coarser mesh of k-points changes the gradient by 7%.", "At Ga2, a coarser mesh of k-points changes the gradient by 7%.", "By Löwdin's projections, Ga1's p orbital along the axis of Vzz holds 0.90 electrons, and the two across it 0.77 each on average; Ga2's p orbital along the axis of Vzz holds 0.90 electrons, and the two across it 0.76 each on average; Ga3's p orbital along the axis of Vzz holds 0.85 electrons, and the two across it 0.76 each on average. These counts move charge from anions to cations, so they compare only between sites with like neighbours, and to about 0.03 electron. In our tests an imbalance of under 0.2 electron followed the gradient poorly.", "At Sr, Ca1, Ca2, Si1, Si2 and Si3, a coarser mesh of k-points may change the gradient by up to a quarter, or by 0.04 × 10²¹ V/m² where it is small."]}, "run_times": {"this_property": ["r²SCAN single point with electric field gradients, 2 runs (15 atoms): 16 s (675 k-points) and 20 s (432 k-points) on 16 vCPUs (AMD EPYC).", "r²SCAN single point (15 atoms, 432 k-points): 19 s on 16 vCPUs (AMD EPYC).", "Together these used 15 vCPU-minutes."]}}